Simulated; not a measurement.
{"formula": "Nb3V3B4", "space_group": "Amm2", "property": "relaxed structure and formation energy", "method": {"name": "r²SCAN", "program": "dft", "known_error": "On alloys and other crystals with few anions or none in our tests, it missed measured formation enthalpies by 0.05 eV per atom and volumes by 1.5% on average. Its competing phases and elements may have used any of our builds. Put on one zero, their energies agreed within 0.13 meV per atom in nine of ten, but about one magnetic run in fifty ended in another state."}, "notes": ["A learned potential took the relaxation's first steps, and DFT finished it. No distortion of lower symmetry was looked for, except any that an order of spins or orbitals brings, so the crystal may be unstable against one.", "The hull is built from a list of measured and predicted phases of these elements, in the same method. Most of those were relaxed by a learned potential and then loosely by DFT, which in a few left the potential's cell as it was.", "In our tests the cohesive energies of 22 transition metals missed by 0.4 eV per atom on average, and a compound carries its elements' errors in proportion.", "The states at the Fermi level are averaged over about 0.1 eV.", "A label such as Nb1 counts that element's sites, in the structure's order.", "The formation energy is relative to bcc Nb, bcc V and α-rhombohedral B.", "Our list of phases has no other structure of this formula, so none was compared."], "structure": {"cell": {"a": 3.2, "b": 8.426, "c": 8.379}, "sites": [["Nb", "2a", 0, 0, 0], ["Nb", "4d", 0, 0.1813, 0.3232], ["V", "2a", 0, 0, 0.6421], ["V", "4e", 0.5, 0.2463, 0.5729], ["B", "2b", 0.5, 0, 0.2136], ["B", "2b", 0.5, 0, 0.4375], ["B", "4e", 0.5, 0.1061, 0.8143]], "relaxed_in": "r²SCAN", "before_relaxation": {"source": "a calculated one from the Alexandria database", "space_group": "Amm2", "cell": {"a": 3.212, "b": 8.459, "c": 8.417}, "sites": [["Nb", "2a", 0, 0, 0], ["Nb", "4d", 0, 0.1812, 0.3234], ["V", "2a", 0, 0, 0.6424], ["V", "4e", 0.5, 0.2462, 0.5732], ["B", "2b", 0.5, 0, 0.2141], ["B", "2b", 0.5, 0, 0.4375], ["B", "4e", 0.5, 0.1059, 0.8142]]}}, "values": {"formation_energy_eV_per_atom": -0.748, "energy_above_hull_meV_per_atom": 30, "cohesive_energy_eV_per_atom": 6.56, "band_gap_eV": 0.0, "states_at_fermi_level_per_eV_per_atom": 0.33, "unenhanced_sommerfeld_coefficient_mJ_per_K2_per_mol_of_atoms": 0.77, "density_g_per_cm3": 6.98, "volume_Å3_per_atom": 11.3, "magnetic_order": "none", "dimensions_of_bonding": 3, "is_polar": true, "nearest_neighbours_Å": {"B–B": 1.79, "V–B": 2.33, "Nb–B": 2.4}, "neighbours": {"Nb1": "6 B at 2.40 Å, 5 V (4 at 2.74 and 1 at 3.00 Å) and 6 Nb (2 at 3.07, 2 at 3.11 and 2 at 3.20 Å)", "Nb2": "6 B (4 at 2.40 and 2 at 2.41 Å), 6 V (2 at 2.69, 2 at 2.71 and 2 at 3.08 Å) and 5 Nb at 3.06 to 3.20 Å", "V1": "6 B (4 at 2.33 and 2 at 2.35 Å), 6 V (4 at 2.68 and 2 at 3.20 Å) and 5 Nb (1 at 3.00 and 4 at 3.08 Å)", "V2": "4 B at 2.34 to 2.50 Å, 4 V (2 at 2.68 and 2 at 3.20 Å) and 6 Nb (2 at 2.69, 2 at 2.71 and 2 at 2.74 Å)", "B1": "1 B at 1.88 Å, 6 Nb at 2.40 Å and 2 V at 2.44 Å", "B2 and B3": "1 B at 1.79 to 1.88 Å, 4 V at 2.33 to 2.50 Å and 4 Nb at 2.40 to 2.41 Å"}, "lowest_mixture_of_other_formulas": [{"formula": "Nb2VB2", "space_group": "P4/mbm", "share_of_atoms": 0.75, "formation_energy_eV_per_atom": -0.773, "structure_is_by_analogy": true}, {"formula": "V3B2", "space_group": "P4/mbm", "share_of_atoms": 0.25, "formation_energy_eV_per_atom": -0.796, "structure_is_from": "the Materials Project"}], "energy_above_that_mixture_meV_per_atom": 30}, "notes_on_the_results": {"notes": ["The relaxed crystal is itself among the listed phases, one from Alexandria.", "No lower state came from starting with parallel or opposed spins."]}, "run_times": {"relaxation_and_ground_state": ["The learned potential PET-OMat, first guess at the structure, which DFT may not use (10 atoms): 11 s on 4 vCPUs (AMD EPYC).", "r²SCAN single point, 7 runs (10 atoms): from 10 s (288 k-points, light settings) to 23 s (800 k-points) on 4 vCPUs (AMD EPYC), summing to 1.9 min.", "r²SCAN single point, 5 runs (spin-polarised, light settings): from 9 s (10 atoms, 288 k-points) to 17 s (20 atoms, 180 k-points) on 16 vCPUs (AMD EPYC), summing to 73 s.", "r²SCAN relaxation, 2 runs (10 atoms): 11 s (350 k-points, 6 steps) and 11 s (800 k-points, 3 steps) on 16 vCPUs (AMD EPYC).", "r²SCAN single point with band energies (10 atoms, 384 k-points, bands at 322 k-points): 11 s on 16 vCPUs (AMD EPYC).", "Together these used 37 vCPU-minutes."]}}